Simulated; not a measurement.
{"molecule": "PtF2", "what": "The cross section and rate for the ionisation of platinum difluoride by electrons, with its polarisability, in the gas", "formula": "F2Pt", "about": "Each species is calculated as one molecule in vacuum, in its lowest form found. Molecules are chosen to fill series, and some have never been made.", "series": ["The ions of MF2, in the gas", "The ions of PtX2, in the gas", "The ions of PtFₙ, in the gas", "The ions of PtF₂₋ₙ(acac)ₙ, in the gas"], "method": {"structure": "The lowest form found of the neutral, a triplet, from starts that the learned potential OrbMol-v2 proposed. It was relaxed in ωB97X-D3(BJ), in PySCF.", "cross_section": "The binary-encounter-Bethe (BEB) model of Kim and Rudd (Phys. Rev. A 50, 3954), a formula with no fitted constant, on the binding and kinetic energies of Hartree–Fock orbitals from PySCF 2.15.1. Those are in def2-TZVP. The level with the largest share (99%) of the orbital that ωB97X-D3(BJ)'s ion lacks is moved to ωB97M-V's vertical ionisation energy, as is any that lies above that, and the others keep Hartree–Fock's energies, which are often too deep. The rates depend strongly on those levels, so they're rougher than the peak. It's the total over all the ions that a collision gives, but leaves out excitation followed by autoionisation. Orbitals of like energies are listed together. Atoms beyond Ne have that basis uncontracted, and SBKJC core potentials, after Huo and Kim (Chem. Phys. Lett. 319, 576). Ionisation from those cores is left out.", "on_G₀W₀'s_levels": "The same sum, on ωB97X-D3(BJ)'s orbitals in that basis, with their binding energies from PySCF's G₀W₀ (density-fitted, by analytic continuation), and with no level moved. Each estimates a band of the photoelectron spectrum, without spin–orbit coupling, though beyond about 20 eV a real band often breaks up into satellites. Levels that DFT puts deeper than 40 eV only keep DFT's energies, and are marked so. A level's make-up is Löwdin's, in the free atoms' orbitals. Each spin has levels of its own, which only roughly stand for the ion's multiplets.", "dipole_and_polarisability": "ωB97M-V without its VV10 term, in PySCF, with all electrons in x2c-TZVPPall and diffuse functions. The polarisability is the electronic part alone, from the dipole in small static fields."}, "checks_against_measurements": ["On 1 measured peak cross section of a transition metal's compound, BEB on Hartree–Fock's levels is off by 0.30 Å² (2.0%), but that is too few to judge. BEB on G₀W₀'s levels is off by 9.7%.", "The rates, and the cross sections away from the peak, aren't checked.", "On 23 measured first photoelectron bands of transition metals' compounds (mostly closed shells), G₀W₀ is off by a mean of 0.25 eV (2.6%) and at most 0.7 eV, which passes the limit of 5% that was set beforehand. Their deeper levels aren't checked.", "On 16 measured polarisabilities (of hydrides, halides, three metallocenes and OsO4), ωB97M-V is off by a mean of 0.31 Å³ (3.6%), which passes the limit of 6% that was set beforehand, as do its trends. It had no case like this one, so this counts as unchecked."], "vertical_ionisation_energy_eV": {"ωB97M-V": 11.46, "PBE0-D3(BJ)": 11.4, "r²SCAN-D4": 11.44, "B2GP-PLYP-D3(BJ)": 11.5, "CCSD(T)": 11.61}, "Hartree–Fock_orbitals_[binding_eV,kinetic_eV,electrons]": [[12.2, 50.5, 1, "moved to the ionisation energy"], [12.8, 53.8, 1], [14.3, 65.5, 2], [15.0, 89.3, 2], [15.9, 67.3, 2], [16.6, 79.8, 2], [17.4, 75.8, 2], [17.4, 85.8, 2], [18.1, 84.2, 2], [20.3, 69.9, 2], [20.6, 77.2, 1], [21.2, 76.5, 1], [42.1, 106.0, 3], [43.0, 104.0, 1], [72.5, 64.6, 3], [76.1, 64.0, 2], [78.1, 64.3, 1], [123.3, 49.5, 1], [126.5, 49.0, 1], [715.3, 1013.4, 4]], "BEB_cross_section_Å²": {"12 eV": 0.019, "15 eV": 0.216, "20 eV": 1.15, "30 eV": 3.2, "50 eV": 5.27, "70 eV": 6.07, "100 eV": 6.41, "200 eV": 5.8, "500 eV": 3.8, "1000 eV": 2.41}, "its_peak": {"eV": 106, "Å²": 6.42}, "BEB_rate_coefficient_for_Maxwellian_electrons_m³_per_s": {"kT = 2 eV": {"value": 3.6e-17, "with_the_methods'_highest_and_lowest_ionisation_energies": [3.5e-17, 3.7e-17]}, "kT = 3 eV": {"value": 4.5e-16, "with_the_methods'_highest_and_lowest_ionisation_energies": [4.4e-16, 4.6e-16]}, "kT = 5 eV": {"value": 4.3e-15, "with_the_methods'_highest_and_lowest_ionisation_energies": [4.2e-15, 4.3e-15]}, "kT = 10 eV": {"value": 3e-14, "with_the_methods'_highest_and_lowest_ionisation_energies": [3e-14, 3e-14]}}, "on_G₀W₀'s_levels": {"G₀W₀_levels_[binding_eV,kinetic_eV,electrons,make-up]": [[11.2, 47.0, 1, "46% Pt 5d, 40% Pt 6s"], [11.6, 49.3, 1, "46% Pt 5d, 38% Pt 6s"], [12.1, 64.3, 2, "100% Pt 5d"], [12.5, 88.8, 2, "55% Pt 5d, 44% F 2p"], [13.1, 65.4, 2, "100% Pt 5d"], [14.8, 81.9, 2, "99% F 2p"], [15.8, 73.8, 2, "77% F 2p, 23% Pt 5d"], [15.9, 87.3, 4, "98% F 2p"], [17.3, 70.6, 2, "55% F 2p, 44% Pt 5d"], [18.3, 79.0, 1, "69% F 2p, 24% Pt 5d"], [18.8, 78.9, 1, "67% F 2p, 26% Pt 5d"], [36.4, 106.5, 2, "93% F 2s"], [37.2, 107.7, 2, "93% F 2s"], [65.5, 64.8, 3, "99% Pt 5p", "DFT's"], [66.5, 64.8, 2, "100% Pt 5p", "DFT's"], [68.3, 64.4, 1, "99% Pt 5p", "DFT's"], [112.3, 50.4, 2, "100% Pt 5s", "DFT's"], [674.5, 1012.9, 4, "100% F 1s", "DFT's"]], "BEB_cross_section_Å²": {"12 eV": 0.0454, "15 eV": 0.626, "20 eV": 2.14, "30 eV": 4.59, "50 eV": 6.88, "70 eV": 7.68, "100 eV": 7.94, "200 eV": 6.98, "500 eV": 4.49, "1000 eV": 2.82}, "its_peak": {"eV": 98, "Å²": 7.94}, "BEB_rate_coefficient_for_Maxwellian_electrons_m³_per_s": {"kT = 2 eV": 8.7e-17, "kT = 3 eV": 9.3e-16, "kT = 5 eV": 7.4e-15, "kT = 10 eV": 4.5e-14}, "agreement": "Its first level, at 11.17 eV, is 1% below ωB97M-V's vertical ionisation energy without its spin–orbit shift. Its peak is 24% above that on Hartree–Fock's levels, and its rate at kT = 3 eV is 105% above theirs."}, "in_ωB97M-V": {"dipole_moment_D": 0.0, "mean_polarisability_Å³": 5.11}, "atoms_in_ωB97X-D3(BJ)_Å": "Pt 0.000 0.000 0.000; F -1.561 0.246 0.935; F 1.561 -0.246 -0.935", "run_times": ["ωB97X-D3(BJ) relaxations of a neutral species, with its vibrations, and its single points in four functionals and with spin–orbit coupling, and its ions at that structure, its Hartree–Fock orbitals and its dipole in small fields, in PySCF (3 atoms): 655 s on 4 vCPUs (AMD EPYC).", "ωB97X-D3(BJ) single points of a neutral and its cation, with the neutral's Hartree–Fock orbitals and G0W0 levels, in PySCF (3 atoms): 35 s on 4 vCPUs (Intel Xeon)."]}